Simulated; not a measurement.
{"material": "amorphous In₁₈Ag₁₄Te₆₈", "nominal_atomic_percent": {"Ag": 14.0, "In": 18.0, "Te": 68.0}, "how_its_cells_were_made": "The learned potential PET-MAD-S 1.6 cooled 6 melts of about 100 atoms (starting temperature 1000 K) at 7.6 to 8.2 K/ps, under 1 GPa and with its pressure corrected to DFT's, to 45% of their starting temperature, and then to 300 K in a few ps. VASP, in r²SCAN+rVV10 without spin, then relaxed each glass's atoms and volume at 0 K. The melts were cooled under a load, which was chosen to bring six trial glasses near their measured densities. So fast a quench leaves more disorder than a real glass has, and the composition may really crystallise or unmix.", "cells": 6, "density": {"method": "The volume that VASP's r²SCAN+rVV10 gave after the learned potential's quench.", "known_error": "It was about 4% under the measured density in 32 chalcogenide glasses and films.", "g_per_cm3": 6.25}, "thermal_conductivity": {"method": "Calculated by the harmonic theory of Allen and Feldman, in r²SCAN+rVV10 without spin, by our plane-wave PAW DFT code. That relaxed each cell's atoms again at its volume, to 0.003 eV/Å, and found its force constants by perturbation theory, at 420 eV and Γ. They were interpolated to 4×4×4 wavevectors. The long-ranged forces of the Born charges are left out in every cell, and the levels there are smeared by 0.05 eV. A mode's diffusivity sums its couplings to the others by the heat flux, and we gave that sum's delta function a Gaussian's standard deviation of 0.28 to 0.29 meV, which is four spacings of the lower half of the modes. The modes have Bose–Einstein statistics, and the structure is frozen at every temperature. Anharmonicity, the long free paths of sound waves, any electrons' heat and a film's interfaces are left out.", "known_error": "It usually reads low, and it failed its check on changes. For about 35 chalcogenide glasses and films at room temperature, it gave a median of about 0.75 of the measured value, and 0.6 to 1.15 for eight in ten. Most bulk selenides read about 0.7, as did Ge₂Sb₂Te₅, the best-measured film, while one laboratory's films and two Te-rich glasses mostly read high. It followed the changes among bulk Ge–Ga–Se glasses, but among like tellurides it did worse than assuming none. Other temperatures are unchecked, and many such glasses soften or crystallise below 600 K.", "numerical_tests": "In tests on about ten chalcogenide cells, another k-point moved the value at 300 K by up to 4%, and the recommended 500 eV by about 1% at most. Leaving out the Born charges' forces lowered it by 2 to 6%. VASP's force constants, with our own sum, gave 7% more in one cell. Twice the atoms moved GeSe₂'s by −1 ± 3%.", "at_300_k_w_per_m_k": 0.146, "its_standard_error_over_the_cells": 0.004, "by_cell_at_300_k_w_per_m_k": {"1": 0.149, "2": 0.148, "3": 0.129, "4": 0.139, "5": 0.153, "6": 0.158}, "thermal_diffusivity_at_300_k_mm2_per_s": 0.117, "by_temperature_w_per_m_k": {"100 K": 0.137, "150 K": 0.142, "200 K": 0.144, "250 K": 0.145, "300 K": 0.146, "400 K": 0.146, "500 K": 0.147, "600 K": 0.147}, "notes_on_the_results": {"cautions": ["Cell 2: Its response to a field was very uneven, or off by over 10% by the program's estimate, so it was run again without the field."]}}, "minimum_thermal_conductivity": {"method": "Cahill and Pohl's formula, for comparison, with the speeds of sound from Voigt's averages of VASP's r²SCAN+rVV10 elastic constants. For those a learned potential proposed how the ions follow a strain.", "known_error": "It reads high. For about 35 chalcogenides, the value at 300 K was a median 1.3 times the measured one, and 1.1 to 2.1 for eight in ten. Such cells' Young's moduli average about 14% under the measured ones, so the speeds are probably a little low.", "longitudinal_and_transverse_speeds_km_per_s": [2.52, 1.33], "at_300_k_w_per_m_k": 0.28, "at_high_temperature_w_per_m_k": 0.28}, "thermodynamics": {"method": "Our harmonic sums over the same r²SCAN+rVV10 modes of our DFT code, at constant volume.", "known_error": "They weren't checked against measurements. They leave out anharmonicity, expansion, the glass transition and the configurational entropy.", "heat_capacity_j_per_g_k": {"100 K": 0.172, "150 K": 0.188, "200 K": 0.195, "250 K": 0.198, "300 K": 0.199, "400 K": 0.201, "500 K": 0.202, "600 K": 0.203}, "vibrational_entropy_at_300_k_j_per_k_and_mole_of_atoms": 50.3, "zero_point_energy_mev_per_atom": 16.9}, "vibrations": {"method": "Our sums over the same harmonic r²SCAN+rVV10 modes and Allen–Feldman diffusivities of our DFT code, with the cells pooled. A participation ratio is 1 where all atoms share a mode's energy equally.", "known_error": "They weren't checked against measurements. In four cells of various glasses, VASP's wavenumbers agreed within about 5 cm⁻¹ (root mean square). So small a cell describes the lowest band poorly, and overstates a localised mode's participation ratio.", "columns": ["per cent of the modes", "their mean diffusivity in mm²/s", "per cent of the conductivity at 300 K", "their mean participation ratio at Γ"], "by_wavenumber_per_cm": {"0 to 20": [3.0, 0.45, 11.8, 0.35], "20 to 40": [14.4, 0.235, 29.5, 0.47], "40 to 60": [17.6, 0.176, 26.8, 0.52], "60 to 80": [12.6, 0.119, 12.9, 0.41], "80 to 100": [9.2, 0.068, 5.4, 0.27], "100 to 120": [11.6, 0.062, 6.1, 0.3], "120 to 140": [10.4, 0.043, 3.8, 0.25], "140 to 160": [10.7, 0.028, 2.5, 0.19], "160 to 180": [8.6, 0.015, 1.1, 0.11], "180 to 200": [1.9, 0.006, 0.1, 0.05]}}, "run_times": ["r²SCAN+rVV10 relaxation, perturbation theory and Allen–Feldman sums in our DFT code, 6 runs (100 atoms): 3,561 to 4,648 s each on 16 vCPUs (AMD EPYC).", "r²SCAN+rVV10 relaxation, perturbation theory with a field and Allen–Feldman sums in our DFT code (100 atoms): 4,599 s on 16 vCPUs (AMD EPYC)."]}